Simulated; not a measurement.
{"formula": "Y2RhSn", "space_group": "P4/mmm", "property": "orbital make-up of the electronic states", "method": {"name": "r²SCAN, with Löwdin's projections of the states", "program": "our DFT code", "known_error": "In our tests on 61 crystals, our DFT code and VASP agreed within 0.05 eV on a centre and 1 point on a share nine times in ten, but another choice of orbitals often changes a share by 10 to 60% of itself, and typically moves a centre by 0.1 eV, or by 0.3 for an early metal's d and 0.7 for a metal's p."}, "notes": ["Our DFT code projects the states on free atoms' orbitals, made orthogonal by Löwdin's method, and our own script averages over energy, so counts and shares are approximate.", "A shell's centre is the mean energy of the middle 80% of its filled states, over all its element's atoms, and its marks are the means around their 10% and 90% points. Its count includes its share of the bonds, so a formally empty shell has one too.", "Energies are from the Fermi level, and states are counted down to −12 eV, or −17 for Y 4d, Sn 5s and Sn 5p. A shell may have gaps between its marks, so its centre is a mean and needn't be a level. Weight in a distant band can pull a mark far out, and the centre too.", "Densities of states are of both spins, and are converged to about 5%, except beside narrow peaks and in dips. Those at the Fermi level are averaged over about 0.1 eV, so beside a steep edge they take in its tail.", "The rest of the states lies in shells that aren't named, such as most elements' outer s, or in no orbital, as between the atoms. Most metals' empty p shells aren't projected on, so their neighbours' counts and shares take in part of that weight.", "The d shell of Y is wide enough to take in part of the neighbours' states, so its weight in the filled states and at the Fermi level can be too high.", "These states are calculated without spin–orbit coupling, which would split Sn 5p."], "values": {"filled_shells": {"Y 4d": {"electrons_per_atom": 2.0, "centre_eV": -2.41, "lower_mark_eV": -5.0, "upper_mark_eV": -0.6}, "Rh 4d": {"electrons_per_atom": 8.4, "centre_eV": -2.49, "lower_mark_eV": -3.4, "upper_mark_eV": -1.4}, "Sn 5s": {"electrons_per_atom": 1.4, "centre_eV": -7.59, "lower_mark_eV": -9.2, "upper_mark_eV": -3.5}, "Sn 5p": {"electrons_per_atom": 2.9, "centre_eV": -2.58, "lower_mark_eV": -5.3, "upper_mark_eV": -0.7}}, "states_at_the_fermi_level_per_eV_per_atom": 0.54, "mean_states_per_eV_per_atom_in_ranges_from_the_fermi_level": {"−1.5 to 0 eV": 0.5, "−0.3 to 0 eV": 0.44, "0 to 0.3 eV": 0.5, "0 to 1.5 eV": 0.83}, "shares_at_the_fermi_level_percent": {"Y 4d": 48, "Rh 4d": 27, "Sn 5p": 12, "Sn 5s": 2, "the rest": 11}, "states_at_the_fermi_level_per_eV_per_atom_of_its_element": {"Y 4d": 0.52, "Rh 4d": 0.59, "Sn 5s": 0.033, "Sn 5p": 0.27}}, "structure": {"cell": {"a": 3.441, "c": 7.878}, "sites": [["Y", "2g", 0, 0, 0.2153], ["Rh", "1c", 0.5, 0.5, 0], ["Sn", "1d", 0.5, 0.5, 0.5]], "relaxed_in": "r²SCAN", "starting_structure": "a calculated one from the Alexandria database"}, "ground_state": {"method": "r²SCAN", "program": "our DFT code", "energy_above_hull_meV_per_atom": 107, "magnetic_order": "none"}, "notes_on_the_results": {"notes": ["Within 1.5 eV of the Fermi level the density of states, per eV and atom and averaged over about 0.1 eV, is highest (1.37) at +1.10 eV. Within 1.5 eV of the Fermi level it is lowest (0.32) at −0.65 eV."]}, "run_times": {"this_property": ["Our DFT code, r²SCAN single point with density of states (4 atoms, 500 k-points, 3,249-point k-mesh for the density of states): 19 s on 4 vCPUs (AMD EPYC)."]}}